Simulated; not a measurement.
{"formula": "NaErO2", "space_group": "C2/c", "property": "elastic stiffness", "method": {"name": "r²SCAN, from the stresses under strains of about 1% with the atoms relaxed, at 0 K", "program": "our DFT code", "known_error": "In our tests of r²SCAN on semiconductors and insulators without moments, the bulk modulus was typically 6% from the measured one (167 crystals), and the shear modulus 4%, mostly too high (57)."}, "notes": ["The constants are the independent ones, in Voigt's notation, with x along a and y in the plane of a and b.", "The first three moduli are a polycrystal's, as Hill's means of Reuss's and Voigt's bounds, and they give the sound speeds and the Debye temperature. The hydrostatic bulk modulus is a single crystal's, in the limit of zero pressure. The minimum conductivity is Cahill's estimate of what vibrations alone would carry in the same solid fully disordered, at high temperature, and isn't the crystal's.", "An elastically stable crystal can still have unstable vibrations.", "With 4f held in the core, any softening from those electrons' order or their response to a strain is left out. In our tests on 19 such crystals of trivalent lanthanides, eight of them elements, the bulk modulus was typically 4% from the measured one.", "The remaining notes are on the crystal's structure and ground state.", "Er is calculated as trivalent, with its 4f electrons held in the core, so their moment and levels are left out. Its PAW file is pslibrary's, regenerated with an added f projector that was set by agreement with VASP.", "The gap in r²SCAN is usually too narrow, but the 4f levels that are left out, above all Pr's and Tb's, can really lie inside a wide gap, and make the real one narrower still."], "values": {"bulk_modulus_GPa": 109, "shear_modulus_GPa": 71.0, "young_modulus_GPa": 175, "poisson_ratio": 0.23, "elastically_stable": true, "elastic_constants_GPa": {"C11": 216, "C12": 81.7, "C13": 71.3, "C22": 256, "C23": 59.5, "C33": 139, "C44": 75.2, "C55": 74.6, "C66": 86.4, "C15": -6.9, "C25": -3.2, "C35": -23.6, "C46": -10.7}, "density_g_per_cm3": 7.03, "hydrostatic_bulk_modulus_GPa": 103, "bulk_modulus_bounds_GPa": [103, 115], "shear_modulus_bounds_GPa": [68.1, 73.8], "universal_anisotropy_index": 0.53, "bulk_over_shear_modulus": 1.54, "young_moduli_along_x_y_z_GPa": [168, 215, 105], "linear_compressibilities_along_x_y_z_per_TPa": [2.09, 1.96, 5.63], "longitudinal_sound_speed_km_per_s": 5.39, "transverse_sound_speed_km_per_s": 3.18, "mean_sound_speed_km_per_s": 3.52, "debye_temperature_K": 444, "minimum_lattice_thermal_conductivity_W_per_m_K": 1.2}, "structure": {"cell": {"a": 6.565, "b": 13.037, "c": 5.847, "beta": 122.92}, "sites": [["Na", "4e", 0, 0.0557, 0.25], ["Na", "4e", 0, 0.8198, 0.25], ["Er", "4e", 0, 0.3067, 0.25], ["Er", "4e", 0, 0.5672, 0.25], ["O", "8f", 0.2056, 0.4365, 0.2082], ["O", "8f", 0.2296, 0.3119, 0.7099]], "relaxed_in": "r²SCAN", "starting_structure": "a measured one from the Crystallography Open Database"}, "ground_state": {"method": "r²SCAN", "program": "our DFT code", "energy_above_hull_meV_per_atom": 0, "magnetic_order_without_4f_moments": "none"}, "run_times": {"this_property": ["Our DFT code, r²SCAN relaxation in a fixed cell for the elastic constants, 9 runs (16 atoms, 90 k-points): from 8 s (2 steps) to 18 s (4 steps) on 16 vCPUs (AMD EPYC), summing to 2.1 min."]}}